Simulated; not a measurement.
{"material": "amorphous Al₇₉Y₂₁ oxide", "family": "amorphous high-κ oxides", "design": {"base": "Al", "second": "Y", "second_percent": 21, "third": null, "third_percent": 0, "fourth": null, "fourth_percent": 0, "nitrogen": 0}, "nominal_atomic_percent": {"Al": 31.6, "O": 60.0, "Y": 8.4}, "method": "The learned potential PET-MAD-S 1.6 cooled 6 melts of about 100 atoms (starting temperature 3400 to 4100 K) at 74 to 90 K/ps, with its pressure corrected to DFT's, to 45% of their starting temperature, and then to 300 K in a few ps. r²SCAN+rVV10 then relaxed each glass's atoms and volume at 0 K. Springs kept the hot anions from pairing. So fast a quench leaves more disorder than a real glass has, and the composition may really crystallise or unmix. VASP then calculated the cells in r²SCAN+rVV10 at one k-point, without spin. A learned potential proposes how the ions follow a strain or a field, and directions in which it slides are pinned. That can leave one cell's modulus a fifth too high. The moduli are Voigt's averages, an upper bound. Neighbours are counted within 1.32 times the cation's usual distance to its three nearest anions, and their means are over the cations. The mean bond length averages each kind of bond's median. The formation energy is from the elements' crystals and molecules, with no correction. The electrons' responses are plain r²SCAN's. The spectrum is of independent electrons on a finer mesh, with the empty bands raised by HSE06's shift. Tauc's line is fitted where α is 30,000 to 200,000 per cm, and no gap is given where it ends well below the cells' lowest transitions. The index is at 633 nm, from ε∞ in a finite field, with that spectrum's dispersion.", "check_against_measurements": {"summary": "Against measurements on dense films and bulk glasses of oxides and oxynitrides, this method's mean error, and its root-mean-square error in a change, were: density 1% low and 5% (45 cases); Young's modulus 18% low and 21% (29 cases); index 1% high and 3% (34 cases); dielectric constant κ 3% low and 37% (76 cases); Tauc gap 13% low and 23% (31 cases, and 1 with no value). Over amorphous materials of all sorts, they were 1% high and 2% for 50 bond lengths, and 1% high and 13% for 53 coordination numbers. No formation energy or thermal conductivity was compared.", "properties": {"density": {"bar": "met", "least_change_taken_as_resolved": "12%"}, "Young's modulus": {"bar": "missed, with an error in a change of 21% (23% among films), against a bar of 11% and 64% for predicting no change", "least_change_taken_as_resolved": "26%"}, "refractive index": {"bar": "missed, with an error in a change of 4.1% among films, against a bar of 3.5% and 19% for predicting no change", "least_change_taken_as_resolved": "7%"}, "dielectric constant κ": {"bar": "missed, with an error in a change of 37% (45% among films), against a bar of 15% and 90% for predicting no change", "least_change_taken_as_resolved": "57%"}, "Tauc gap": {"bar": "missed, with an error in a change of 23%, against a bar of 9% and 39% for predicting no change", "least_change_taken_as_resolved": "26%"}, "mean bond length": {"bar": "missed, with an error in a change of 2.7% among films, against a bar of 2% and 22% for predicting no change", "least_change_taken_as_resolved": "4%"}, "mean coordination number": {"bar": "missed, with an error in a change of 13% (15% among films), against a bar of 10% and 69% for predicting no change", "least_change_taken_as_resolved": "17%"}}}, "density_g_per_cm3": {"mean": 3.635, "standard_error": 0.053, "cells": 6}, "youngs_modulus_gpa": {"mean": 133.034, "standard_error": 6.648, "cells": 6}, "refractive_index": {"mean": 1.737, "standard_error": 0.013, "cells": 4}, "static_dielectric_constant": {"mean": 10.324, "standard_error": 0.635, "cells": 4}, "tauc_gap_ev": {"mean": 5.801, "standard_error": 0.064, "cells": 4}, "mean_coordination": {"mean": 4.908, "standard_error": 0.049, "cells": 6}, "mean_bond_length_angstrom": {"mean": 1.951, "standard_error": 0.006, "cells": 6}, "formation_energy_ev_per_atom": {"mean": -3.359, "standard_error": 0.006, "cells": 6}, "neighbours": {"Al": {"O": {"number": 4.421, "median_distance_angstrom": 1.798}}, "O": {"Al": {"number": 2.333, "median_distance_angstrom": 1.798}, "Y": {"number": 0.939, "median_distance_angstrom": 2.331}}, "Y": {"O": {"number": 6.76, "median_distance_angstrom": 2.331}}}, "spectrum": {"note": "Near and below the gap it includes the defect states that so fast a quench leaves.", "photon_energy_ev": [4.8, 5.3, 5.8, 6.3, 6.8, 7.3, 7.8, 8.3, 8.8], "epsilon_2": [0.0, 0.002, 0.035, 0.157, 0.337, 0.708, 1.207, 1.725, 2.191]}, "notes_on_the_results": {"remarks": ["HSE06's highest filled and lowest empty levels at Γ, which may be a defect's, lie 5.36, 5.38, 5.09, 5.35 eV apart in the cells. It puts the six levels on each side of the gap 1.17 eV further apart, on average, than r²SCAN does.", "Tauc's line is fitted to the cells' mean r²SCAN spectrum of independent electrons, raised by that much, where α is 30,000 to 200,000 cm⁻¹. α first reaches 10,000 cm⁻¹ at 6.05 eV and 100,000 cm⁻¹ at 7.15 eV.", "The cells' own indices are 1.708, 1.734, 1.736, 1.770, and those cells' mean density is 3.601 g/cm³."]}, "run_times": ["melt and quench on the learned potential PET-MAD-S 1.6, 6 runs (100 atoms): 3,110 to 4,288 s each on 4 vCPUs (AMD EPYC, Intel Xeon).", "r²SCAN+rVV10 relaxation in VASP, 6 runs (100 atoms): 208 to 643 s each on 16 vCPUs (AMD EPYC, Intel Xeon).", "r²SCAN response to a field in VASP, 4 runs (100 atoms): 832 to 1,912 s each on 16 vCPUs (AMD EPYC, Intel Xeon).", "r²SCAN+rVV10 force constants in VASP, 4 runs (100 atoms): 391 to 484 s each on 16 vCPUs (AMD EPYC, Intel Xeon).", "r²SCAN+rVV10 elastic constants in VASP, 6 runs (100 atoms): 559 to 1,022 s each on 16 vCPUs (AMD EPYC, Intel Xeon).", "HSE06 levels in VASP, 4 runs (100 atoms): 124 to 392 s each on 16 vCPUs (AMD EPYC, Intel Xeon).", "r²SCAN optical spectrum in VASP, 4 runs (100 atoms): 426 to 762 s each on 16 vCPUs (AMD EPYC)."]}